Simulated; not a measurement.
{"formula": "AgAuAl2O4", "space_group": "P-6m2", "property": "second-order optical susceptibility", "method": {"name": "r²SCAN perturbation theory to third order, for the electrons at low frequency with the ions held", "program": "The DFT code, with our own scripts for the figures over directions", "known_error": "In our tests on CdTe, ZnGeP₂, GaAs and ZnO, whose gaps in r²SCAN are under 1.5 eV, the largest entries were 1.2, 1.2, 1.35 and 3.2 times those measured with infrared light (ZnO's by Zu et al., arXiv:2304.14532), and a smaller entry was far rougher."}, "notes": ["The response has local fields but no excitons, and keeps r²SCAN's own gap, which is about 0.7 eV on its k-mesh, though a mesh can miss the band edges.", "d is half of χ⁽²⁾, in Voigt's notation with x along a and z along c. Symmetry, and Kleinman's at low frequency, gives the entries that aren't listed, and all change sign in the inverted crystal.", "A powder's d is Kurtz and Perry's root mean square over orientations, which ignores phase matching. The largest d is a size, without its sign.", "Miller's ratio is the powder's d over the cube of the mean linear susceptibility.", "A direction in square brackets is a lattice vector's.", "The values leave out spin–orbit coupling.", "The remaining notes are on the crystal's structure and ground state.", "r²SCAN puts Cu's and Ag's filled d levels too high, so such a compound's gap is typically 0.8 to 1.5 eV too narrow, and can close."], "structure": {"cell": {"a": 2.89, "c": 12.245}, "sites": [["Ag", "1a", 0, 0, 0], ["Au", "1d", "1/3", "2/3", 0.5], ["Al", "2i", "2/3", "1/3", 0.2501], ["O", "2g", 0, 0, 0.1723], ["O", "2h", "1/3", "2/3", 0.3273]], "relaxed_in": "r²SCAN", "starting_structure": "a calculated one from the Open Quantum Materials Database"}, "values": {"powder_d_pm_per_V": 1.52, "largest_d_with_pump_and_harmonic_polarised_alike_pm_per_V": 2.2, "light_polarised_for_that_d": "along [1 −1 0]", "d_pm_per_V": {"d22": 2.2}, "refractive_indices_for_light_polarised": {"across c": 2.666, "along c": 2.281}, "miller_ratio_pm_per_V": 0.009}, "ground_state": {"method": "r²SCAN", "program": "dft", "energy_above_hull_meV_per_atom": 11, "magnetic_order": "none"}, "run_times": {"this_property": ["r²SCAN DFPT Raman tensors and χ⁽²⁾ with their ground state (8 atoms, 128 k-points, 363-point k-mesh for the density and further k-points of its own for the field's response): 2.0 min on 16 vCPUs (AMD EPYC)."]}}